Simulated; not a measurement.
{"formula": "MnRu2Ir5", "space_group": "I4/mmm", "property": "magnetic moments under pressure", "method": {"name": "r²SCAN, from cells of slightly less and more volume with the shape and atoms relaxed, at 0 K", "program": "dft", "known_error": "In our tests of r²SCAN on three strongly magnetic metals, the net moment's fall with pressure was within 12% of the measured one in two of them, but three times too small in YFe₂, and in 29 crystals whose d ln m/d ln V was 1 or more, another meta-GGA found no magnetic order in half, and typically differed by a factor of two in the rest."}, "notes": ["The values leave out spin–orbit coupling.", "The remaining notes are on the crystal's structure and ground state.", "r²SCAN can give a metal moments that are too large, or that the real one lacks, and can choose the wrong order."], "structure": {"cell": {"a": 3.808, "c": 15.34}, "sites": [["Mn", "2a", 0, 0, 0], ["Ru", "4e", 0, 0, 0.2491], ["Ir", "2b", 0, 0, 0.5], ["Ir", "8g", 0, 0.5, 0.127]], "relaxed_in": "r²SCAN", "starting_structure": "a calculated one from the Alexandria database"}, "values": {"log_moment_slope_with_log_volume": 1.39, "hydrostatic_bulk_modulus_GPa": 316}, "ground_state": {"method": "r²SCAN", "program": "dft", "energy_above_hull_meV_per_atom": 14, "magnetic_order": "ferromagnetic"}, "notes_on_the_results": {"notes": ["With 2% less and more volume (steps of 0.02 in ln V), and the shape and atoms relaxed, in the same magnetic order, the pressure changes by +6.64 and −6.00 GPa, which is a bulk modulus of 316 GPa. Each 1% of volume changes a by 0.32% and c by 0.35%.", "The integral of the spin density's size, which is 0.61 μB per atom, changes by −2.85% when squeezed and by +2.70% when stretched, so d ln m/d ln V is 1.39. The net moment changes by −0.038 and +0.040 μB per formula unit."]}, "run_times": {"this_property": ["r²SCAN relaxation in a fixed cell, 5 runs (8 atoms, 800 k-points, spin-polarised): from 10 s (2 steps) to 22 s (4 steps) on 16 vCPUs, summing to 87 s."]}}